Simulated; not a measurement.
{"formula": "Na3HgF6", "space_group": "R3", "property": "Bader charges", "method": {"name": "r²SCAN, with Bader's analysis of the density", "program": "our DFT code", "known_error": "In our tests on over 100 crystals, our DFT code's and VASP's mean charges of an element differed by 0.01 e in the median, and by about 0.3 e at most, in perchlorates, where our DFT code's match a calculation with all the electrons."}, "notes": ["A Bader charge is not an oxidation state: in a salt it's usually smaller, and in an alloy it also counts how the atoms share the space.", "Our own script averages the atoms' charges, and gives any maximum of the density on a bond between two like atoms of a non-metal or metalloid to those atoms.", "Electrons between the atoms, as in an electride, count as an atom's unless the density has a maximum there.", "The values leave out spin–orbit coupling.", "The remaining notes are on the crystal's structure and ground state.", "Without a U, r²SCAN can turn an insulating oxide or halide with moments into a metal.", "r²SCAN can give a metal moments that are too large, or that the real one lacks, and can choose the wrong order."], "caution": "The crystal's structure or ground state is in some doubt; see the notes after the results.", "values": {"mean_charges_e": {"Na": 0.91, "Hg": 1.54, "F": -0.71}, "mean_basin_volumes_Å3": {"Na": 8.2, "Hg": 16.4, "F": 16.8}}, "structure": {"cell": {"a": 5.732, "c": 15.038}, "sites": [["Na", "3a", 0, 0, 0], ["Na", "3a", 0, 0, 0.2091], ["Na", "3a", 0, 0, 0.4953], ["Hg", "3a", 0, 0, 0.7031], ["F", "9b", 0.0422, 0.3527, 0.7723], ["F", "9b", 0.0454, 0.6734, 0.2745]], "relaxed_in": "r²SCAN", "starting_structure": "a calculated one from the Alexandria database"}, "ground_state": {"method": "r²SCAN", "program": "our DFT code", "energy_above_hull_meV_per_atom": 49, "magnetic_order": "ferromagnetic"}, "notes_on_the_results": {"notes": ["The remaining notes are on the crystal's structure and ground state.", "The Hg ions lie on a symmetry axis and, by a rough count from the net moment, may have their d level partly filled. Uniform strains that split it led to no clearly lower state, but no run started from a Jahn–Teller distortion that alternates from ion to ion. So r²SCAN could have missed a gap that needs such a distortion, or an order of the orbitals or charges."]}, "run_times": {"this_property": ["Our DFT code, r²SCAN single point with Bader charges (10 atoms, 864 k-points, spin-polarised): 36 s on 16 vCPUs (Intel Xeon)."]}}